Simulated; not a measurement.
{"formula": "SrNi2Al9", "space_group": "P6/mmm", "property": "Bader charges", "method": {"name": "r²SCAN, with Bader's analysis of the density", "program": "our DFT code", "known_error": "In our tests on over 100 crystals, our DFT code's and VASP's mean charges of an element differed by 0.01 e in the median, and by about 0.3 e at most, in perchlorates, where our DFT code's match a calculation with all the electrons."}, "notes": ["Sites are numbered by element in the order of the structure's list, and are given only where an element's atoms differ by 0.05 e or more.", "A Bader charge is not an oxidation state: in a salt it's usually smaller, and in an alloy it also counts how the atoms share the space.", "Our own script averages the atoms' charges, and gives any maximum of the density on a bond between two like atoms of a non-metal or metalloid to those atoms.", "Electrons between the atoms, as in an electride, count as an atom's unless the density has a maximum there."], "values": {"mean_charges_e": {"Sr": 1.33, "Ni": -4.67, "Al": 0.89}, "charges_of_unlike_sites_e": {"Al1": 1.4, "Al2": 0.63}, "mean_basin_volumes_Å3": {"Sr": 20.6, "Ni": 32.2, "Al": 13.9}}, "structure": {"cell": {"a": 7.869, "c": 3.915}, "sites": [["Sr", "1a", 0, 0, 0], ["Ni", "2c", "1/3", "2/3", 0], ["Al", "3f", 0.5, 0, 0], ["Al", "6m", 0.2128, 0.4256, 0.5]], "relaxed_in": "r²SCAN", "starting_structure": "a calculated one from the Materials Project"}, "ground_state": {"method": "r²SCAN", "program": "our DFT code", "energy_above_hull_meV_per_atom": 0, "magnetic_order": "none"}, "run_times": {"this_property": ["Our DFT code, r²SCAN single point with Bader charges (12 atoms, 637 k-points): 44 s on 4 vCPUs (Intel Xeon)."]}}